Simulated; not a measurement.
{"formula": "Gd2W2O7", "space_group": "I4_1/a", "property": "shifts of the vibrations at Γ with pressure", "method": {"name": "harmonic modes at Γ, from force constants by displacements in r²SCAN+U, in cells with 2% less and more volume, with the shape and atoms relaxed, in the same magnetic order", "program": "The DFT code, with our own scripts for the modes and their slopes", "known_error": "We haven't tested a magnet's slopes against measurement, but in 14 insulators without moments, half of 62 measured slopes, all under 10 cm⁻¹ per GPa, were met within 0.4."}, "notes": ["A Grüneisen parameter is −d ln ν/d ln V, and a slope is that times the frequency over the bulk modulus, both at zero pressure and 0 K.", "In our tests, two codes' Grüneisen parameters differed by up to 0.15 for lines above 170 cm⁻¹, and mostly by up to 0.4 for those from 90 to 150, and none under 90 was compared. For a line near 90 cm⁻¹ that pressure softens fast, they were −5.9 and −4.4.", "Polar modes are taken at their transverse frequencies.", "The values leave out spin–orbit coupling.", "The remaining notes are on the crystal's structure and ground state.", "The gap in r²SCAN+U may be too narrow, but a U on Mo or W can also open a gap in a crystal that is really a metal.", "The magnetic orders were compared without spin–orbit coupling, which is strong on W, and can change which is lowest.", "r²SCAN+U can choose the wrong magnetic order, or give one to a crystal that really has none.", "With a U, an order of the d orbitals can distort a crystal far more than it really does."], "caution": "The crystal's structure or ground state is in some doubt; see the notes after the results.", "values": {"highest_mode_slope_cm-1_per_GPa": 4.3, "highest_mode_gruneisen_parameter": 1.14, "least_gruneisen_parameter_of_modes_from_50_cm-1": 0.73, "modes": [{"frequency_cm-1": 55, "symmetry": "Eu", "allowed_in": "infrared", "gruneisen_parameter": 9.6, "slope_cm-1_per_GPa": 2.7, "kinetic_energy_and_motion": "Gd 96%"}, {"frequency_cm-1": 59, "symmetry": "Bu", "allowed_in": "neither Raman nor infrared", "gruneisen_parameter": 8.4, "slope_cm-1_per_GPa": 2.5, "kinetic_energy_and_motion": "Gd 99%"}, {"frequency_cm-1": 82, "symmetry": "Au", "allowed_in": "infrared", "gruneisen_parameter": 4.2, "slope_cm-1_per_GPa": 1.7, "kinetic_energy_and_motion": "Gd 75%, W 20%"}, {"frequency_cm-1": 85, "symmetry": "Bu", "allowed_in": "neither Raman nor infrared", "gruneisen_parameter": 2.1, "slope_cm-1_per_GPa": 0.9, "kinetic_energy_and_motion": "Gd 73%, W 25%"}, {"frequency_cm-1": 95, "symmetry": "Eu", "allowed_in": "infrared", "gruneisen_parameter": 2.9, "slope_cm-1_per_GPa": 1.4, "kinetic_energy_and_motion": "Gd 52%, W 41%"}, {"frequency_cm-1": 96, "symmetry": "Au", "allowed_in": "infrared", "gruneisen_parameter": 2.1, "slope_cm-1_per_GPa": 1.0, "kinetic_energy_and_motion": "Gd 48%, W 45%"}, {"frequency_cm-1": 126, "symmetry": "Eu", "allowed_in": "infrared", "gruneisen_parameter": 1.5, "slope_cm-1_per_GPa": 0.9, "kinetic_energy_and_motion": "W 63%, Gd 30%"}, {"frequency_cm-1": 132, "symmetry": "Au", "allowed_in": "infrared", "gruneisen_parameter": 1.1, "slope_cm-1_per_GPa": 0.8, "kinetic_energy_and_motion": "Gd 88%"}, {"frequency_cm-1": 134, "symmetry": "Bu", "allowed_in": "neither Raman nor infrared", "gruneisen_parameter": 1.1, "slope_cm-1_per_GPa": 0.7, "kinetic_energy_and_motion": "W 88%"}, {"frequency_cm-1": 137, "symmetry": "Eu", "allowed_in": "infrared", "gruneisen_parameter": 1.0, "slope_cm-1_per_GPa": 0.7, "kinetic_energy_and_motion": "Gd 58%, W 38%"}, {"frequency_cm-1": 159, "symmetry": "Au", "allowed_in": "infrared", "gruneisen_parameter": 1.4, "slope_cm-1_per_GPa": 1.1, "kinetic_energy_and_motion": "W 58%, O 32%"}, {"frequency_cm-1": 181, "symmetry": "Bu", "allowed_in": "neither Raman nor infrared", "gruneisen_parameter": 1.59, "slope_cm-1_per_GPa": 1.4, "kinetic_energy_and_motion": "W 56%, Gd 24%, O 20%"}, {"frequency_cm-1": 189, "symmetry": "Eu", "allowed_in": "infrared", "gruneisen_parameter": 1.54, "slope_cm-1_per_GPa": 1.5, "kinetic_energy_and_motion": "W 69%, O 20%"}, {"frequency_cm-1": 199, "symmetry": "Au", "allowed_in": "infrared", "gruneisen_parameter": 1.35, "slope_cm-1_per_GPa": 1.4, "kinetic_energy_and_motion": "W 65%, Gd 23%"}, {"frequency_cm-1": 199, "symmetry": "Eg", "allowed_in": "Raman", "gruneisen_parameter": 1.93, "slope_cm-1_per_GPa": 1.9, "kinetic_energy_and_motion": "O 100%"}, {"frequency_cm-1": 213, "symmetry": "Bu", "allowed_in": "neither Raman nor infrared", "gruneisen_parameter": 1.91, "slope_cm-1_per_GPa": 2.0, "kinetic_energy_and_motion": "W 76%, Gd 19%"}, {"frequency_cm-1": 247, "symmetry": "Bu", "allowed_in": "neither Raman nor infrared", "gruneisen_parameter": 0.93, "slope_cm-1_per_GPa": 1.1, "kinetic_energy_and_motion": "Gd 73%, W 23%"}, {"frequency_cm-1": 250, "symmetry": "Ag", "allowed_in": "Raman", "gruneisen_parameter": 1.76, "slope_cm-1_per_GPa": 2.2, "kinetic_energy_and_motion": "O 100%"}, {"frequency_cm-1": 267, "symmetry": "Eu", "allowed_in": "infrared", "gruneisen_parameter": 0.85, "slope_cm-1_per_GPa": 1.1, "kinetic_energy_and_motion": "O 92%"}, {"frequency_cm-1": 276, "symmetry": "Au", "allowed_in": "infrared", "gruneisen_parameter": 0.73, "slope_cm-1_per_GPa": 1.0, "kinetic_energy_and_motion": "O 83%"}, {"frequency_cm-1": 297, "symmetry": "Eu", "allowed_in": "infrared", "gruneisen_parameter": 1.51, "slope_cm-1_per_GPa": 2.2, "kinetic_energy_and_motion": "O 83%"}, {"frequency_cm-1": 307, "symmetry": "Bg", "allowed_in": "Raman", "gruneisen_parameter": 1.84, "slope_cm-1_per_GPa": 2.8, "kinetic_energy_and_motion": "O 100%"}, {"frequency_cm-1": 322, "symmetry": "Ag", "allowed_in": "Raman", "gruneisen_parameter": 1.98, "slope_cm-1_per_GPa": 3.2, "kinetic_energy_and_motion": "O 100%"}, {"frequency_cm-1": 327, "symmetry": "Bu", "allowed_in": "neither Raman nor infrared", "gruneisen_parameter": 1.27, "slope_cm-1_per_GPa": 2.1, "kinetic_energy_and_motion": "O 87%"}, {"frequency_cm-1": 334, "symmetry": "Eg", "allowed_in": "Raman", "gruneisen_parameter": 1.57, "slope_cm-1_per_GPa": 2.6, "kinetic_energy_and_motion": "O 100%"}, {"frequency_cm-1": 338, "symmetry": "Au", "allowed_in": "infrared", "gruneisen_parameter": 1.79, "slope_cm-1_per_GPa": 3.0, "kinetic_energy_and_motion": "O 76%, W 16%"}, {"frequency_cm-1": 361, "symmetry": "Bg", "allowed_in": "Raman", "gruneisen_parameter": 1.57, "slope_cm-1_per_GPa": 2.9, "kinetic_energy_and_motion": "O 100%"}, {"frequency_cm-1": 367, "symmetry": "Eu", "allowed_in": "infrared", "gruneisen_parameter": 1.77, "slope_cm-1_per_GPa": 3.3, "kinetic_energy_and_motion": "O 89%"}, {"frequency_cm-1": 386, "symmetry": "Bg", "allowed_in": "Raman", "gruneisen_parameter": 1.5, "slope_cm-1_per_GPa": 2.9, "kinetic_energy_and_motion": "O 100%"}, {"frequency_cm-1": 386, "symmetry": "Bu", "allowed_in": "neither Raman nor infrared", "gruneisen_parameter": 0.89, "slope_cm-1_per_GPa": 1.7, "kinetic_energy_and_motion": "O 89%"}, {"frequency_cm-1": 391, "symmetry": "Eg", "allowed_in": "Raman", "gruneisen_parameter": 1.38, "slope_cm-1_per_GPa": 2.7, "kinetic_energy_and_motion": "O 100%"}, {"frequency_cm-1": 409, "symmetry": "Au", "allowed_in": "infrared", "gruneisen_parameter": 1.5, "slope_cm-1_per_GPa": 3.1, "kinetic_energy_and_motion": "O 89%"}, {"frequency_cm-1": 418, "symmetry": "Bu", "allowed_in": "neither Raman nor infrared", "gruneisen_parameter": 1.19, "slope_cm-1_per_GPa": 2.5, "kinetic_energy_and_motion": "O 84%, W 15%"}, {"frequency_cm-1": 432, "symmetry": "Eu", "allowed_in": "infrared", "gruneisen_parameter": 1.45, "slope_cm-1_per_GPa": 3.2, "kinetic_energy_and_motion": "O 90%"}, {"frequency_cm-1": 437, "symmetry": "Au", "allowed_in": "infrared", "gruneisen_parameter": 1.3, "slope_cm-1_per_GPa": 2.9, "kinetic_energy_and_motion": "O 82%, W 17%; stretches W–O"}, {"frequency_cm-1": 507, "symmetry": "Ag", "allowed_in": "Raman", "gruneisen_parameter": 1.2, "slope_cm-1_per_GPa": 3.1, "kinetic_energy_and_motion": "O 100%"}, {"frequency_cm-1": 527, "symmetry": "Eu", "allowed_in": "infrared", "gruneisen_parameter": 1.6, "slope_cm-1_per_GPa": 4.2, "kinetic_energy_and_motion": "O 96%; stretches W–O"}, {"frequency_cm-1": 533, "symmetry": "Au", "allowed_in": "infrared", "gruneisen_parameter": 1.54, "slope_cm-1_per_GPa": 4.1, "kinetic_energy_and_motion": "O 95%; stretches W–O"}, {"frequency_cm-1": 535, "symmetry": "Bg", "allowed_in": "Raman", "gruneisen_parameter": 1.25, "slope_cm-1_per_GPa": 3.4, "kinetic_energy_and_motion": "O 100%"}, {"frequency_cm-1": 535, "symmetry": "Eg", "allowed_in": "Raman", "gruneisen_parameter": 1.28, "slope_cm-1_per_GPa": 3.4, "kinetic_energy_and_motion": "O 100%"}, {"frequency_cm-1": 586, "symmetry": "Eg", "allowed_in": "Raman", "gruneisen_parameter": 1.55, "slope_cm-1_per_GPa": 4.6, "kinetic_energy_and_motion": "O 100%; stretches W–O"}, {"frequency_cm-1": 599, "symmetry": "Bu", "allowed_in": "neither Raman nor infrared", "gruneisen_parameter": 1.64, "slope_cm-1_per_GPa": 4.9, "kinetic_energy_and_motion": "O 98%; stretches W–O"}, {"frequency_cm-1": 604, "symmetry": "Eu", "allowed_in": "infrared", "gruneisen_parameter": 1.59, "slope_cm-1_per_GPa": 4.8, "kinetic_energy_and_motion": "O 98%; stretches W–O"}, {"frequency_cm-1": 621, "symmetry": "Ag", "allowed_in": "Raman", "gruneisen_parameter": 1.42, "slope_cm-1_per_GPa": 4.4, "kinetic_energy_and_motion": "O 100%; stretches W–O"}, {"frequency_cm-1": 743, "symmetry": "Bg", "allowed_in": "Raman", "gruneisen_parameter": 1.18, "slope_cm-1_per_GPa": 4.4, "kinetic_energy_and_motion": "O 100%; stretches W–O"}, {"frequency_cm-1": 748, "symmetry": "Eg", "allowed_in": "Raman", "gruneisen_parameter": 1.14, "slope_cm-1_per_GPa": 4.3, "kinetic_energy_and_motion": "O 100%; stretches W–O"}], "bulk_modulus_GPa": 199, "percent_change_of_axes_for_1_percent_of_volume": {"a": 0.33, "c": 0.34}}, "structure": {"origin_choice": 2, "cell": {"a": 7.36, "c": 10.382}, "sites": [["Gd", "8c", 0, 0, 0], ["W", "8d", 0, 0, 0.5], ["O", "4a", 0, 0.25, 0.125], ["O", "8e", 0, 0.25, 0.4142], ["O", "16f", 0.209, 0.0348, 0.6332]], "relaxed_in": "r²SCAN+U (U = 3 eV on W)", "starting_structure": "a guess, made by putting other elements into another crystal's structure, and relaxing or resizing it with learned potentials"}, "ground_state": {"method": "r²SCAN+U", "program": "dft", "energy_above_hull_meV_per_atom": 39, "magnetic_order": "ferromagnetic", "kind_of_order_is_decided_in_this_method": false}, "notes_on_the_results": {"notes": ["A separate calculation of its harmonic spectrum, by frozen waves, found no imaginary mode at its own wavevectors.", "The remaining notes are on the crystal's structure and ground state.", "The crystal's relaxation began in space group Fd-3m with 22 atoms in the primitive cell, and didn't keep that symmetry.", "The lowest calculated mixture of competing phases rests on the fitted energy of W, with which that metal's compounds are usually off by 0.1 eV for each of its atoms, and seldom by over 0.3. Alloys and other metal-rich compounds of W are left out in r²SCAN+U, and one of them might lower the mixture.", "The magnetic order is undecided, since the lowest states are too close to rank with confidence."]}, "run_times": {"this_property": ["r²SCAN+U relaxation in a fixed cell, 5 runs (22 atoms, 5×5×5 k-mesh, spin-polarised): from 12 s (1 step) to 44 s (5 steps) on 16 vCPUs (AMD EPYC), summing to 2.3 min.", "r²SCAN+U finite-difference Γ-point phonons with their ground state, 3 runs (22 atoms, 4×4×4 k-mesh, spin-polarised): 10 to 15 min each on 16 vCPUs (Intel Xeon), summing to 39 min.", "Together these used 11 vCPU-hours."]}}